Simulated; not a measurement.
{"series": "Interstitials at the 30° Shockley partial (Zn core) in ZnTe", "what_changes": "the defect", "about": "These values are gathered from the members' own records, and the series may have further members that aren't given here. A pair of members is compared in the methods that have both. The methods disagree on it if two put it in opposite orders, each by more than any stated margin, and it's otherwise too close to tell if one is within that margin. Signs are counted likewise. A percentage is null where the mean size is within the margin. Agreement between methods doesn't show that they're right.", "quantities": [{"quantity": "the binding energy at the best place found, with the Fermi level at mid-gap unless a note says otherwise, in eV (positive for attraction)", "methods_and_checks": ["Plane-wave PAW DFT, on periodic arrays of dislocations 1 to 4 nm apart. r²SCAN relaxed the structures, and the other methods are single points. This kind of calculation missed its small check against measurements. In Si, r²SCAN binds neutral O 44% and neutral B 90% more strongly than measured, and neutral Au 53% more weakly, though measurements average over sites. A weaker check of sites, mostly against images of nitride alloys, passed with 9 of 10: in eight cases in GaN, AlN and diamond (four from one experiment) r²SCAN puts the solute on the observed side of the core, as its size alone would, and in GaN it picks the dislocation that gathers more Al, but not the one that gathers more Mg. Binding energies in other hosts, and the charge levels, are unchecked."], "members": [{"member": "H", "note": "Its charge is −1 at the core and +1 in the perfect crystal. Its record lists doubts.", "r²SCAN": 2.14, "HSE06": 1.96, "dielectric-dependent r²SCAN hybrid": 2.17}, {"member": "Li", "note": "Its charge is −1 at the core and +1 in the perfect crystal. Its record lists doubts.", "r²SCAN": 0.14, "HSE06": -0.11, "dielectric-dependent r²SCAN hybrid": 0.07}, {"member": "Na", "note": "Its charge is −1 at the core and +1 in the perfect crystal. Its record lists doubts.", "r²SCAN": 0.39, "HSE06": 0.15, "dielectric-dependent r²SCAN hybrid": 0.31}, {"member": "Cl", "note": "Its charge is −1 at the core and −1 in the perfect crystal. Its record lists doubts.", "r²SCAN": 2.12, "HSE06": 2.1, "dielectric-dependent r²SCAN hybrid": 2.15}, {"member": "Cu", "note": "Its charge is −1 at the core and +1 in the perfect crystal. Its record lists doubts.", "r²SCAN": 0.48, "HSE06": 0.18, "dielectric-dependent r²SCAN hybrid": 0.37}, {"member": "Ag", "note": "Its charge is −1 at the core and +1 in the perfect crystal. Its record lists doubts.", "r²SCAN": 0.51, "HSE06": 0.27, "dielectric-dependent r²SCAN hybrid": 0.43}], "agreement": {"margin": 0.03, "all methods": {"on_each_member's_sign": {"agree": 5, "disagree": 1}, "on_each_pair's_order": {"agree": 12, "disagree": 0, "too_close_to_tell": 3}}, "HSE06 against r²SCAN": {"on_each_member's_sign": {"agree": 5, "disagree": 1}, "on_each_pair's_order": {"agree": 12, "disagree": 0, "too_close_to_tell": 3}, "mean_difference": -0.205, "mean_absolute_difference_as_percent_of_the_mean_size": 21.3, "mean_absolute_difference_in_changes_between_members_as_percent_of_their_mean_size": 10.6}, "dielectric-dependent r²SCAN hybrid against r²SCAN": {"on_each_member's_sign": {"agree": 6, "disagree": 0}, "on_each_pair's_order": {"agree": 13, "disagree": 0, "too_close_to_tell": 2}, "mean_difference": -0.0467, "mean_absolute_difference_as_percent_of_the_mean_size": 6.9, "mean_absolute_difference_in_changes_between_members_as_percent_of_their_mean_size": 6.8}}}]}